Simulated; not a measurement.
{"formula": "C13H14Cl2N4OZn", "space_group": "P2/c", "property": "orbital make-up of the electronic states", "method": {"name": "r²SCAN+rVV10, with Löwdin's projections of the states", "program": "our DFT code", "known_error": "In our tests on 61 crystals, our DFT code and VASP agreed within 0.05 eV on a centre and 1 point on a share nine times in ten, but another choice of orbitals often changes a share by 10 to 60% of itself, and typically moves a centre by 0.1 eV, or by 0.3 for an early metal's d and 0.7 for a metal's p."}, "notes": ["Our DFT code projects the states on free atoms' orbitals, made orthogonal by Löwdin's method, and our own script averages over energy, so counts and shares are approximate.", "A shell's centre is the mean energy of the middle 80% of its filled states, over all its element's atoms, and its marks are the means around their 10% and 90% points. Its count includes its share of the bonds, so a formally empty shell has one too.", "In our tests against measurement (in arXiv:1505.05245 and arXiv:2007.11150), r²SCAN put the d states of Zn and Cd 1.6 to 3.2 eV too high.", "Energies are from the valence-band top, and states are counted down to −12 eV, or −17 for Zn 3d. A shell may have gaps between its marks, so its centre is a mean and needn't be a level. Weight in a distant band can pull a mark far out, and the centre too.", "The shares of the highest filled and the lowest empty state are means over any states that are degenerate with them. Those within 0.3 eV can differ, since a flatter band nearby can outweigh that state.", "The rest of the states lies in shells that aren't named, such as most elements' outer s, or in no orbital, as between the atoms. Most metals' empty p shells aren't projected on, so their neighbours' counts and shares take in part of that weight.", "The remaining notes are on the crystal's structure and ground state.", "The gap in r²SCAN+rVV10 is typically 20 to 30% too narrow, by our tests."], "caution": "Some of these results are doubtful; see the notes after them.", "values": {"filled_shells": {"Zn 3d": {"electrons_per_atom": 10.0, "centre_eV": -4.72, "lower_mark_eV": -5.4, "upper_mark_eV": -3.1}, "C 2p": {"electrons_per_atom": 2.7, "centre_eV": -4.89, "lower_mark_eV": -9.5, "upper_mark_eV": -1.1}, "O 2p": {"electrons_per_atom": 4.8, "centre_eV": -2.7, "lower_mark_eV": -6.7, "upper_mark_eV": -0.8}, "N 2p": {"electrons_per_atom": 3.7, "centre_eV": -4.62, "lower_mark_eV": -9.6, "upper_mark_eV": -0.4}, "H 1s": {"electrons_per_atom": 0.7, "centre_eV": -5.75, "lower_mark_eV": -10.0, "upper_mark_eV": -2.6}, "Cl 3p": {"electrons_per_atom": 5.7, "centre_eV": -1.01, "lower_mark_eV": -2.9, "upper_mark_eV": -0.2}}, "shares_within_0.3_eV_of_the_valence_band_top_percent": {"Cl 3p": 33, "N 2p": 31, "C 2p": 30, "H 1s": 3, "Zn 3d": 1, "the rest": 2}, "shares_within_0.3_eV_of_the_conduction_band_bottom_percent": {"C 2p": 70, "N 2p": 22, "H 1s": 1, "Cl 3p": 1, "the rest": 6}, "shares_of_the_highest_filled_state_percent": {"N 2p": 52, "C 2p": 22, "Cl 3p": 18, "H 1s": 3, "Zn 3d": 2, "the rest": 2}, "shares_of_the_lowest_empty_state_percent": {"C 2p": 70, "N 2p": 22, "H 1s": 1, "the rest": 7}}, "structure": {"cell": {"a": 12.149, "b": 4.562, "c": 15.003, "beta": 122.18}, "sites": [["Zn", "2e", 0, 0.0278, 0.25], ["C", "2f", 0.5, 0.3362, 0.25], ["C", "4g", 0.1724, 0.367, 0.4446], ["C", "4g", 0.242, 0.3596, 0.3283], ["C", "4g", 0.2688, 0.4346, 0.0104], ["C", "4g", 0.2724, 0.3248, 0.1067], ["C", "4g", 0.3402, 0.4423, 0.8889], ["C", "4g", 0.3528, 0.3362, 0.9807], ["O", "2f", 0.5, 0.6099, 0.25], ["N", "4g", 0.1585, 0.2689, 0.3551], ["N", "4g", 0.3916, 0.18, 0.1835], ["H", "4g", 0.1027, 0.2855, 0.4629], ["H", "4g", 0.1923, 0.1703, 0.0823], ["H", "4g", 0.2268, 0.2686, 0.2561], ["H", "4g", 0.2532, 0.4913, 0.6433], ["H", "4g", 0.4039, 0.3702, 0.8631], ["H", "4g", 0.3978, -0.0423, 0.1868], ["H", "4g", 0.4279, 0.1778, 0.0295], ["Cl", "4g", 0.0599, 0.1756, 0.6463]], "relaxed_in": "r²SCAN+rVV10", "starting_structure": "a measured one from the Crystallography Open Database"}, "ground_state": {"method": "r²SCAN+rVV10", "program": "our DFT code", "energy_above_hull_meV_per_atom": 174, "magnetic_order": "none"}, "notes_on_the_results": {"notes": ["What a shell has below the lowest energy that is counted, as in the 2s bands of N, O and F, is left out, so its count can be short. That limit may run through a band here, so the marks and centres of H 1s may depend on it.", "The remaining notes are on the crystal's structure and ground state.", "Its volume ends 5% smaller than in the measured structure from which it began. The calculation leaves out thermal and zero-point expansion."]}, "run_times": {"this_property": ["Our DFT code, r²SCAN+rVV10 single point with density of states (70 atoms, 54 k-points, 300-point k-mesh for the density of states): 2.3 min on 16 vCPUs (AMD EPYC)."]}}